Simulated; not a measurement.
{"formula": "Cr3Ni12Al", "space_group": "P4/mmm", "property": "relaxed structure and formation energy", "method": {"name": "r²SCAN", "program": "dft", "known_error": "On magnetic metals in our tests, it missed measured formation enthalpies by 0.08 eV per atom and volumes by 2% on average. Its competing phases and elements may have used any of our builds. Put on one zero, their energies agreed within 0.13 meV per atom in nine of ten, but about one magnetic run in fifty ended in another state."}, "notes": ["A learned potential took the relaxation's first steps, and DFT finished it. No distortion of lower symmetry was looked for, except any that an order of spins or orbitals brings, so the crystal may be unstable against one.", "The hull is built from a list of measured and predicted phases of these elements, in the same method. Most of those were relaxed by a learned potential and then loosely by DFT, which in a few left the potential's cell as it was.", "In our tests the cohesive energies of 22 transition metals missed by 0.4 eV per atom on average, and a compound carries its elements' errors in proportion.", "The states at the Fermi level are averaged over about 0.1 eV.", "A label such as Cr1 counts that element's sites, in the structure's order.", "The formation energy is relative to antiferromagnetic bcc Cr, ferromagnetic fcc Ni and fcc Al.", "Our list of phases has no other structure of this formula, so none was compared.", "r²SCAN puts the magnetic metals Cr, Fe and Co too low in energy beside many of their compounds, so one that has been made can seem unstable, most of all where that element is among its competing phases. In our tests, the formation energies of CoSb, Co₂P, Zr₂Co, HfCo₂, FeGe, FeSi and Cr₃Si lay about 0.1 to 0.2 eV per atom above measured ones, but those of Pt's alloys with Cr or Fe (CrPt₃, FePt, FePt₃ and Fe₃Pt) lay about as far below.", "r²SCAN can give a metal moments that are too large, or that the real one lacks, and can choose the wrong order."], "values": {"formation_energy_eV_per_atom": -0.089, "energy_above_hull_meV_per_atom": 17, "cohesive_energy_eV_per_atom": 4.46, "band_gap_eV": 0.0, "states_at_fermi_level_per_eV_per_atom": 0.97, "unenhanced_sommerfeld_coefficient_mJ_per_K2_per_mol_of_atoms": 2.29, "density_g_per_cm3": 8.4, "volume_Å3_per_atom": 10.96, "magnetic_order": "ferrimagnetic", "kind_of_order_is_decided_in_this_method": true, "net_moment_μB_per_formula_unit": 5.74, "dimensions_of_bonding": 3, "is_polar": false, "nearest_neighbours_Å": {"Ni–Ni": 2.48, "Cr–Ni": 2.49, "Ni–Al": 2.49}, "neighbours": {"Cr1 and Cr2": "12 Ni at 2.49 to 2.50 Å [cuboctahedron]", "Ni1, Ni3 and Ni4": "4 Cr at 2.49 to 2.50 Å and 8 Ni at 2.48 to 2.50 Å [cuboctahedron]", "Ni2": "4 Al at 2.49 Å and 8 Ni at 2.49 Å [cuboctahedron]", "Ni5": "8 Ni (2 at 2.48 and 6 at 2.49 Å), 2 Cr at 2.49 Å and 2 Al at 2.49 Å [cuboctahedron]", "Al": "12 Ni at 2.49 Å [cuboctahedron]"}, "shortest_distances_of_other_pairs_Å": {"Cr–Cr": 3.52, "Al–Al": 3.52, "Cr–Al": 3.53}, "lowest_mixture_of_other_formulas": [{"formula": "Ni", "share_of_atoms": 0.562}, {"formula": "Ni3Al", "space_group": "Pm-3m", "share_of_atoms": 0.25, "formation_energy_eV_per_atom": -0.424, "structure_is_from": "the Materials Project"}, {"formula": "Cr", "share_of_atoms": 0.188}], "energy_above_that_mixture_meV_per_atom": 17}, "structure": {"cell": {"a": 3.524, "c": 14.119}, "sites": [["Cr", "1a", 0, 0, 0], ["Cr", "2g", 0, 0, 0.2501], ["Ni", "1c", 0.5, 0.5, 0], ["Ni", "1d", 0.5, 0.5, 0.5], ["Ni", "2h", 0.5, 0.5, 0.2509], ["Ni", "4i", 0, 0.5, 0.1257], ["Ni", "4i", 0, 0.5, 0.375], ["Al", "1b", 0, 0, 0.5]], "relaxed_in": "r²SCAN", "before_relaxation": {"source": "a calculated one from the Alexandria database", "space_group": "P4/mmm", "cell": {"a": 3.547, "c": 14.236}, "sites": [["Cr", "1a", 0, 0, 0], ["Cr", "2g", 0, 0, 0.2503], ["Ni", "1c", 0.5, 0.5, 0], ["Ni", "1d", 0.5, 0.5, 0.5], ["Ni", "2h", 0.5, 0.5, 0.2496], ["Ni", "4i", 0, 0.5, 0.1255], ["Ni", "4i", 0, 0.5, 0.3728], ["Al", "1b", 0, 0, 0.5]]}}, "notes_on_the_results": {"notes": ["The relaxed crystal is itself among the listed phases, one from Alexandria."]}, "run_times": {"relaxation_and_ground_state": ["The learned potential PET-OMat, first guess at the structure, which DFT may not use (16 atoms): 8 s on 4 vCPUs (Intel Xeon).", "r²SCAN single point, 4 runs (16 atoms): from 20 s (256 k-points, light settings) to 52 s (256 k-points, spin-polarised, light settings) on 4 vCPUs (Intel Xeon), summing to 2.4 min.", "r²SCAN single point, 15 runs (spin-polarised): from 15 s (32 atoms, 128 k-points, light settings) to 7.5 min (32 atoms, 784 k-points) on 16 vCPUs, summing to 26 min.", "r²SCAN relaxation (16 atoms, 256 k-points, spin-polarised, 5 steps): 35 s on 16 vCPUs (Intel Xeon).", "r²SCAN single point with band energies (16 atoms, 1,568 k-points, bands at 141 k-points, spin-polarised): 2.0 min on 16 vCPUs (Intel Xeon).", "Together these used 7.8 vCPU-hours."]}}